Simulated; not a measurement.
{"formula": "Al2Si2O7", "space_group": "C2/m", "property": "electronic permittivity and Born charges", "method": {"name": "HSE06 perturbation theory, with the ions held, on the structure from r²SCAN", "program": "dft", "known_error": "In our tests of HSE06 on 19 crystals without moments, the electronic permittivity was typically 2% from the measured one, and at worst 35% too low."}, "notes": ["The indices and the reflectance, at normal incidence, hold well below the gap and above the vibrations, and the polarisability is by Clausius and Mossotti's relation. A single permittivity is a mean over directions, and the single index and the reflectance follow from the mean electronic permittivity. The principal indices are listed lowest first, and the birefringence is their spread.", "Tensors have x along a and y in the plane of a and b, and a Born tensor is that of the atom at its site's listed position, with a row for each direction of the field. An element's sites are numbered in the structure's order.", "The structure's stability wasn't tested in HSE06.", "The remaining notes are on the crystal's structure and ground state.", "The gap in r²SCAN is typically 20 to 30% too narrow, by our tests."], "values": {"electronic_permittivity": 2.85, "refractive_index": 1.69, "principal_refractive_indices": [1.673, 1.674, 1.72], "birefringence": 0.047, "reflectance_below_the_gap": 0.066, "electronic_polarisability_Å3_per_formula_unit": 9.8, "electronic_permittivity_tensor": [[2.94, 0, -0.05], [0, 2.8, 0], [-0.05, 0, 2.82]], "born_charges_e": [{"site": "Al", "mean": 3.12, "tensor": [[3.22, 0, -0.1], [0, 3.13, 0], [-0.02, 0, 3.01]]}, {"site": "Si", "mean": 3.49, "tensor": [[3.9, 0, -0.14], [0, 3.2, 0], [-0.22, 0, 3.38]]}, {"site": "O1", "mean": -1.88, "tensor": [[-3.02, 0, 0.53], [0, -1.21, 0], [0.54, 0, -1.4]]}, {"site": "O2", "mean": -1.96, "tensor": [[-1.86, 0, -0.21], [0, -1.72, 0], [-0.2, 0, -2.31]]}, {"site": "O3", "mean": -1.85, "tensor": [[-1.88, 0.15, 0.09], [0.13, -2.0, 0.51], [0.09, 0.5, -1.69]]}]}, "measured": ["Measured on Al2Si2O7 (high-pressure phase): refractive index 1.757 (at 589 nm, mean index, synthesised above about 100 kbar, possible OH content)."], "structure": {"cell": {"a": 6.014, "b": 7.963, "c": 4.63, "beta": 104.07}, "sites": [["Al", "4g", 0, 0.3137, 0], ["Si", "4i", 0.233, 0, 0.4004], ["O", "2c", 0, 0, 0.5], ["O", "4i", 0.413, 0, 0.7333], ["O", "8j", 0.2307, 0.1702, 0.2038]], "relaxed_in": "r²SCAN", "starting_structure": "a calculated one from the Open Quantum Materials Database"}, "ground_state": {"method": "r²SCAN", "program": "dft", "energy_above_hull_meV_per_atom": 81, "magnetic_order": "none"}, "notes_on_the_results": {"notes": ["The remaining notes are on the crystal's structure and ground state.", "Another structure of this formula, one from the Materials Project in space group C2/c, lies 73 meV per atom below the crystal."]}, "run_times": {"this_property": ["HSE06 single point (11 atoms, 24 k-points): 5 s on 16 vCPUs (Intel Xeon).", "HSE06 DFPT permittivity and Born charges with their ground state (11 atoms, 24 k-points, further k-points of its own for the field's response): 20 s on 16 vCPUs (Intel Xeon).", "Together these used 6.7 vCPU-minutes."]}}